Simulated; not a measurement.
{"formula": "LaAg3", "space_group": "P6_3/mmc", "property": "orbital make-up of the electronic states", "method": {"name": "r²SCAN, with Löwdin's projections of the states", "program": "our DFT code", "known_error": "In our tests on 61 crystals, our DFT code and VASP agreed within 0.05 eV on a centre and 1 point on a share nine times in ten, but another choice of orbitals often changes a share by 10 to 60% of itself, and typically moves a centre by 0.1 eV, or by 0.3 for an early metal's d and 0.7 for a metal's p."}, "notes": ["Our DFT code projects the states on free atoms' orbitals, made orthogonal by Löwdin's method, and our own script averages over energy, so counts and shares are approximate.", "A shell's centre is the mean energy of the middle 80% of its filled states, over all its element's atoms, and its marks are the means around their 10% and 90% points. Its count includes its share of the bonds, so a formally empty shell has one too.", "Energies are from the Fermi level, and states are counted down to −12 eV, or −17 for La 5d. A shell may have gaps between its marks, so its centre is a mean and needn't be a level. Weight in a distant band can pull a mark far out, and the centre too.", "Densities of states are of both spins, and are converged to about 5%, except beside narrow peaks and in dips. Those at the Fermi level are averaged over about 0.1 eV, so beside a steep edge they take in its tail.", "The d shell of La is wide enough to take in part of the neighbours' states, so its weight in the filled states and at the Fermi level can be too high.", "The f shell of La is empty in the free atom, so its count is mixed in from other states, and its weight in the filled states and at the Fermi level depends much on the projection."], "caution": "Some of these results are doubtful; see the notes after them.", "structure": {"cell": {"a": 6.678, "c": 4.815}, "sites": [["La", "2c", "1/3", "2/3", 0.25], ["Ag", "6h", 0.8562, 0.7124, 0.25]], "relaxed_in": "r²SCAN", "starting_structure": "a guess, made by putting other elements into a known structure and scaling its cell"}, "values": {"filled_shells": {"La 5d": {"electrons_per_atom": 2.2, "centre_eV": -1.94, "lower_mark_eV": -5.3, "upper_mark_eV": -0.2}, "La 4f": {"electrons_per_atom": 0.1, "centre_eV": -2.19, "lower_mark_eV": -5.5, "upper_mark_eV": -0.1}, "Ag 4d": {"electrons_per_atom": 9.8, "centre_eV": -4.9, "lower_mark_eV": -5.9, "upper_mark_eV": -4.0}}, "states_at_the_fermi_level_per_eV_per_atom": 0.56, "mean_states_per_eV_per_atom_in_ranges_from_the_fermi_level": {"−1.5 to 0 eV": 0.48, "−0.3 to 0 eV": 0.54, "0 to 0.3 eV": 0.47, "0 to 1.5 eV": 0.73}, "shares_at_the_fermi_level_percent": {"La 5d": 49, "Ag 4d": 6, "La 4f": 5, "the rest": 40}, "states_at_the_fermi_level_per_eV_per_atom_of_its_element": {"La 5d": 1.09, "La 4f": 0.11, "Ag 4d": 0.047}}, "ground_state": {"method": "r²SCAN", "program": "our DFT code", "energy_above_hull_meV_per_atom": 76, "magnetic_order": "none"}, "notes_on_the_results": {"notes": ["Within 1.5 eV of the Fermi level the density of states, per eV and atom and averaged over about 0.1 eV, is highest (1.21) at +0.80 eV. Within 1.5 eV of the Fermi level it is lowest (0.33) at the lower end of that range.", "The rest of the states lies in shells that aren't named, such as most elements' outer s, or in no orbital, as between the atoms. At the Fermi level it is so large that the named shells are a poor description. Most metals' empty p shells aren't projected on, so their neighbours' counts and shares take in part of that weight.", "The remaining notes are on the crystal's structure and ground state.", "Another structure of this formula, one from OQMD in space group Cmcm, lies 70 meV per atom below the crystal."]}, "run_times": {"this_property": ["Our DFT code, r²SCAN single point with density of states (8 atoms, 288 k-points, 2,016-point k-mesh for the density of states): 74 s on 4 vCPUs (Intel Xeon)."]}}